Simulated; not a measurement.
{"formula": "Ca2Au9Sn", "space_group": "R-3m", "property": "Bader charges", "method": {"name": "r²SCAN, with Bader's analysis of the density", "program": "our DFT code", "known_error": "In our tests on over 100 crystals, our DFT code's and VASP's mean charges of an element differed by 0.01 e in the median, and by about 0.3 e at most, in perchlorates, where our DFT code's match a calculation with all the electrons."}, "notes": ["Sites are numbered by element in the order of the structure's list, and are given only where an element's atoms differ by 0.05 e or more.", "A Bader charge is not an oxidation state: in a salt it's usually smaller, and in an alloy it also counts how the atoms share the space.", "Our own script averages the atoms' charges, and gives any maximum of the density on a bond between two like atoms of a non-metal or metalloid to those atoms.", "Electrons between the atoms, as in an electride, count as an atom's unless the density has a maximum there.", "The values leave out spin–orbit coupling."], "values": {"mean_charges_e": {"Ca": 1.46, "Au": -0.37, "Sn": 0.44}, "charges_of_unlike_sites_e": {"Au1": -0.5, "Au2": -0.21, "Au3": -0.41}, "mean_basin_volumes_Å3": {"Ca": 13.9, "Au": 21.8, "Sn": 26.2}}, "structure": {"cell": {"a": 5.618, "c": 27.42}, "sites": [["Ca", "6c", 0, 0, 0.364], ["Au", "3a", 0, 0, 0], ["Au", "6c", 0, 0, 0.1669], ["Au", "18h", 0.164, 0.836, 0.7475], ["Sn", "3b", 0, 0, 0.5]], "relaxed_in": "r²SCAN", "starting_structure": "a calculated one from the Alexandria database"}, "ground_state": {"method": "r²SCAN", "program": "our DFT code", "energy_above_hull_meV_per_atom": 101, "magnetic_order": "none"}, "run_times": {"this_property": ["Our DFT code, r²SCAN single point with Bader charges (12 atoms, 392 k-points): 50 s on 4 vCPUs (Intel Xeon)."]}}